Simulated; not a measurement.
{"formula": "La5Rh2O12", "space_group": "C2/m", "property": "magnetic ordering temperature, exchange couplings and magnons", "method": {"name": "r²SCAN fit to collinear orders' energies, with a classical Monte Carlo", "program": "The DFT code and UppASD 6.0.2", "known_error": "On insulators in our tests, it came within a quarter of the measured ordering temperature for 8 of 17, and was mostly too high."}, "notes": ["These values belong to the calculated collinear order, which may well not be the real one, and another order would have others.", "The couplings are from the energies of collinear orders, with the relaxed crystal held. 15 runs were made, in cells of up to 38 atoms. The k-meshes have 32 to 72 points.", "The model leaves out anisotropy, which can hold a collinear order against a small gain.", "The Curie–Weiss temperature is much rougher than an ordering temperature, and can have the wrong sign where couplings compete.", "A coupling's neighbours are the number of such pairs that an atom of its first site has, on average.", "With the same couplings, quantum spins S would have mean-field and Curie–Weiss temperatures (S + 1)/S times as large as these classical ones.", "The remaining notes are on the crystal's structure and ground state.", "r²SCAN can choose the wrong magnetic order, or give one to a crystal that really has none."], "caution": "Some of these results are doubtful; see the notes after them.", "structure": {"cell": {"a": 12.885, "b": 6.112, "c": 7.705, "beta": 107.15}, "sites": [["La", "2a", 0, 0, 0], ["La", "4i", 0.3083, 0, 0.1437], ["La", "4i", 0.3067, 0, 0.6647], ["Rh", "4h", 0, 0.2453, 0.5], ["O", "4i", 0.0004, 0, 0.6668], ["O", "4i", 0.4989, 0, 0.6691], ["O", "8j", 0.1542, 0.2481, 0.0783], ["O", "8j", 0.1581, 0.2617, 0.5783]], "relaxed_in": "r²SCAN", "starting_structure": "a calculated one from the Alexandria database"}, "values": {"neel_temperature_K": null, "mean_field_temperature_K": 176, "curie_weiss_temperature_K": 96, "model_keeps_the_order": false, "magnon_bandwidth_meV": null, "mean_spins_with_what_they_induce_μB": {"Rh": 1.5}, "chief_couplings": [{"pair": "Rh–Rh", "distance_Å": 3.0, "neighbours": 1, "spins": "opposed", "J_meV": 16.2}, {"pair": "Rh–Rh", "distance_Å": 3.11, "neighbours": 1, "spins": "parallel", "J_meV": 35.2}, {"pair": "Rh–Rh", "distance_Å": 6.11, "neighbours": 2, "spins": "opposed", "J_meV": -13.1}, {"pair": "Rh–Rh", "distance_Å": 6.44, "neighbours": 2, "spins": "half opposed", "J_meV": 0.38}, {"pair": "Rh–Rh", "distance_Å": 7.13, "neighbours": 4, "spins": "half opposed", "J_meV": -0.25}]}, "ground_state": {"method": "r²SCAN", "program": "dft", "energy_above_hull_meV_per_atom": 0, "magnetic_order": "antiferromagnetic"}, "notes_on_the_results": {"notes": ["They are fitted to E = −Σ J e·e over pairs of unit vectors, so a positive J favours parallel spins. There are 6 couplings, out to 7.7 Å, which take in those of longer bonds. Of the couplings, 1 is too small to tell from none, and taken as none. The fit misses the energies by 0.04 meV per spin, where those energies span 62 meV per spin.", "All of one atom's couplings add up to: Rh +45.2 meV. In such a sum each counts as positive where it favours this order. In the model, parallel spins lie 10 meV per spin above this order, with the structure held.", "Cooled in UppASD, the model ends in a spiral or canted state, 0.18 meV per spin below this order. That gain is 0.8% of the cooled state's energy. In that state the Rh–Rh pairs at 3.00 Å that are opposed in this order have a mean cosine of −0.72, and the Rh–Rh pairs at 6.11 Å that are opposed in this order have a mean cosine of −0.91.", "In a classical Monte Carlo (UppASD) the cooled state orders at 6.1 K, against 176 K in mean field. Since that state isn't the collinear order that was calculated, only the mean-field figure, which is nearly the same for both, is given as a value. Its couplings of over a twentieth of the strongest join the spins only into chains. The Monte Carlo's figure then rests on what little holds the order together, and on the shape of the sample that was simulated, so it isn't given as a value. Whether and where the real crystal orders would also depend on quantum fluctuations and on the anisotropy, which is left out.", "The remaining notes are on the crystal's structure and ground state.", "Without a U, the gap in r²SCAN of a compound with moments on an open d shell can be several times too narrow.", "The ground state leaves out spin–orbit coupling, which is strong on Rh, and can change or remove the moments, and with them the order and any gap."]}, "run_times": {"this_property": ["r²SCAN single point, 15 runs (spin-polarised): from 14 s (19 atoms, 72 k-points) to 36 s (38 atoms, 32 k-points) on 16 vCPUs (AMD EPYC), summing to 5.0 min.", "UppASD, classical Heisenberg Monte Carlo temperature scan with the model's ground state (4 spins and 20 couplings per cell, supercells of some thousands of spins): 39 s on 16 vCPUs (Intel Xeon).", "Together these used 91 vCPU-minutes."]}}